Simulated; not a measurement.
{"property": "adsorption energy beyond DFT", "adsorbate": "CF2", "adsorbate_name": "difluorocarbene", "adsorbate_formula": "CF2", "surface": "α-quartz SiO₂(0001) with 9.7 geminal silanols per nm²", "series": ["Adsorption of CFx on α-quartz SiO₂(0001) with 9.7 geminal silanols per nm², changing the number of F", "Adsorption of CF2 on hydroxylated SiO₂, changing its form and face", "Adsorption of CF2 on α-quartz SiO₂(0001), changing how the surface is ended"], "definition": "The energy of the slab with one adsorbate, less those of the relaxed clean slab and the free adsorbate, so that a negative one means binding. It has no zero-point, thermal or spin–orbit term.", "slab": "The slab was cut from the bulk crystal, with five planes of Si. Its lowest layers are held at the bulk's places, and their cut bonds are capped with OH. Its top was annealed with the learned potential PET-MAD-S 1.6, and r²SCAN+rVV10 then chose among several forms. Its cell has 35 Si, 84 O and 28 H, and one adsorbate on one side, which is 0.70 per nm².", "structures": "A value beyond DFT is from single points on r²SCAN+rVV10's lattice and structures, and not at its own minimum. The structure with the adsorbate is the lowest found in which it stays whole, from poses that learned potentials proposed. No atom of it is within bonding distance of the surface, and it has no ordinary hydrogen bond.", "methods": {"RPA": "Exact exchange and the RPA's correlation on PBEsol's orbitals, with PAW, cutoffs of 570 eV for the orbitals and 200 eV for the response, and the DFT code's own corrections for that cutoff and for the mesh. It takes the whole slab, without spin, in a cell 22 Å high, with the Γ point, and the free adsorbate in a box. rSE adds renormalised single excitations.", "CCSD(T)-corrected": "The slab's value in RPA+rSE, plus CCSD(T)'s less RPA+rSE's on the slab's atoms that lie round the adsorbate, which are cut alike from the clean slab. With H on their 9 cut bonds they make a cluster of 2 separate pieces, 2 × H8O6Si3. CCSD(T) is MP2, extrapolated from triple- and quadruple-zeta sets with half of the counterpoise correction, plus its difference from MP2 in the smaller set, with frozen cores, frozen natural orbitals and a tolerance of 1 meV. The sets are correlation-consistent, with diffuse functions on F and O. The cluster's RPA is extrapolated like its MP2, and its functionals take the larger set.", "the functionals": "Plane-wave PAW DFT, with a dipole correction and Gaussian smearing of 0.01 eV, extrapolated to none. r²SCAN+rVV10 relaxed the slabs at a cutoff of 570 eV with the Γ point. rev-vdW-DF2, RPBE-D3, HSE06-D3 and ωB97M-V are self-consistent single points on those structures, at 510 eV (570 for ωB97M-V). D3 is the dftd3 library's, with zero damping for RPBE and Becke–Johnson damping for HSE06. The free adsorbate is in a box, at Γ. The DFT code's cutoffs are the middle of a smooth edge, and its single points have its search for lower electronic states. The slab's runs have no spin, and that with the adsorbate was tested for a magnetic state."}, "known_errors": {"beyond DFT": "This sort of face and adsorbate is unchecked against measurements. Against 14 measured energies of small molecules on hydroxylated silica, CCSD(T)-corrected erred by 0.43 eV (79%) on average, nearly all by binding too strongly, which missed our marks; r²SCAN+rVV10 erred by 0.51 eV (95%) in the same cases. All but one set a powder against the best site of one patch of glass, which is a hollow or a strained Si. In tests of convergence alone, a finer mesh or a higher response cutoff moved the RPA by 0.01 eV (1%) on average. A larger cluster moved the corrected value by 0.01 eV (1%). It also keeps the difference between RPA+rSE in plane waves and in Gaussians, which was 0.02 eV (2%) on average and 0.09 eV at most.", "the functionals": "Against 14 measured energies of small molecules on hydroxylated silica, r²SCAN+rVV10 failed our check. It missed them by 0.51 eV on average (95% of their mean), mostly binding too strongly, and changes between like cases by 0.30 eV (326%). The other methods' errors in the energies were 83% in rev-vdW-DF2, 78% in RPBE-D3, 101% in HSE06-D3 and 93% in ωB97M-V. All but one of those cases set a powder against the best site of a small patch of glass, which has deep hollows and strained Si. They leave out additions across a Si–O bond, by a rule made after the first results. On quartz, the one crystal, r²SCAN+rVV10's error was 5%. None of those adsorbates had F. In 76 adsorptions of molecules on silicon and, less often, its oxide and nitride, mostly weak ones, the mean differences from our values corrected to CCSD(T) were 8% (0.05 eV) for r²SCAN+rVV10, 10% for rev-vdW-DF2, 12% for ωB97M-V, 15% for RPBE-D3 and 17% for HSE06-D3. In 70 random cases, two searches that were at least as thorough as this one differed by over 0.05 eV in five (by up to 1.2 eV, or about 50%), and in a sixth only one of them found a minimum with the molecule whole. So a lower structure is missed in a few per cent or more. In 25 cases, 1.3 to 2 times the area moved the energy by 0.02 eV on average (1%), and 0.19 at most. In 27 cases on nine crystalline faces, a slab half as thick again moved it by 0.01 eV on average (1%) and 0.08 at most, but on rutile TiO₂(110) the thickness moved it by up to 0.3 eV (12%)."}, "notes": ["In r²SCAN+rVV10 the search also met a lower product of a reaction, so the whole adsorbate is at best metastable."], "adsorption_energy_eV": {"CCSD(T)-corrected": -0.21, "RPA+rSE": -0.23, "RPA": -0.08, "r²SCAN+rVV10": -0.36, "rev-vdW-DF2": -0.31, "RPBE-D3": -0.18, "HSE06-D3": -0.31, "ωB97M-V": -0.22}, "agreement": "All the methods agree on the sign.", "parts_of_RPA+rSE_eV": {"without_correlation": 0.4, "RPA_correlation": -0.48, "single_excitations": -0.15}, "the_cluster": {"adsorption_energy_on_it_alone_eV": {"r²SCAN+rVV10": -0.19, "ωB97M-V": -0.06, "Hartree–Fock": 0.23, "MP2": -0.07, "RPA": 0.07, "RPA+rSE": -0.06, "CCSD(T)": -0.04}, "the_slab's_CCSD(T)_value_with_r²SCAN+rVV10_in_place_of_RPA+rSE_eV": -0.21, "whole_counterpoise_correction_of_extrapolated_MP2_eV": 0.022, "largest_T1_diagnostic": 0.017, "structure": {"about": "In Å, with z along the outward normal. The cluster's last 9 H are its caps.", "adsorbate": ["C 0.00 0.00 0.00", "F -0.77 0.86 0.59", "F -0.43 -1.17 0.35"], "cluster": ["Si 0.79 -1.74 -4.59", "Si -0.15 2.97 -4.60", "O -2.80 0.96 -4.15", "O 1.83 -0.64 -4.03", "O 0.93 4.05 -4.08", "O 0.31 -2.58 -3.29", "O -0.61 2.12 -3.30", "Si -0.93 -3.51 -2.84", "Si -1.91 1.29 -2.84", "Si 2.83 -0.30 -2.80", "Si 1.86 4.46 -2.81", "O -1.91 -2.64 -1.86", "O -2.80 2.26 -1.86", "O 2.10 0.70 -1.74", "H -2.86 -2.88 -1.88", "H -3.75 2.06 -1.83", "H 1.37 0.39 -1.14", "O -1.36 -0.01 -2.05", "O 3.52 -1.58 -2.10", "O 2.64 3.26 -2.08", "O -0.19 -4.75 -2.12", "H -1.74 -0.92 -2.04", "H 3.11 -2.46 -1.96", "H 2.31 2.35 -1.91", "H -0.59 -5.63 -1.94", "H 1.45 -2.59 -5.60", "H -0.40 -1.12 -5.22", "H 0.50 2.13 -5.64", "H -1.33 3.62 -5.21", "H -3.42 0.29 -4.45", "H -1.73 -3.84 -4.05", "H 3.99 0.47 -3.33", "H 2.98 5.31 -3.29", "H 1.02 5.29 -1.91"]}}, "run_times": ["r²SCAN+rVV10 and ωB97M-V on capped clusters or the free adsorbate, in a quadruple-zeta basis, in the DFT code (37 atoms): 13 s on one H200.", "r²SCAN+rVV10 and ωB97M-V on capped clusters or the free adsorbate, in a quadruple-zeta basis, in the DFT code (3 atoms): 4 s on 16 vCPUs (AMD EPYC).", "MP2 on capped clusters or the adsorbate, in triple- and quadruple-zeta bases, in the DFT code (37 atoms): 82 s on one H200.", "MP2 on capped clusters or the adsorbate, in triple- and quadruple-zeta bases, in the DFT code (3 atoms): 4 s on 16 vCPUs (AMD EPYC).", "the RPA on PBEsol's orbitals, for capped clusters or the adsorbate, in triple- and quadruple-zeta bases, in the DFT code (37 atoms): 100 s on one H200.", "the RPA on PBEsol's orbitals, for capped clusters or the adsorbate, in triple- and quadruple-zeta bases, in the DFT code (3 atoms): 4 s on 16 vCPUs (AMD EPYC).", "CCSD(T) on capped clusters or the free adsorbate, in a triple-zeta basis, in the DFT code (37 atoms): 34 s on one H200.", "CCSD(T) on capped clusters or the free adsorbate, in a triple-zeta basis, in the DFT code (3 atoms): 3 s on 16 vCPUs (AMD EPYC).", "the RPA on PBEsol's orbitals, in the DFT code, 3 runs (3 to 150 atoms): 18 to 68 s each on one H200."]}